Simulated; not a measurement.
{"formula": "Mg2TeSe", "space_group": "R3m", "property": "spin–orbit splittings at the band edges", "method": {"name": "r²SCAN with spin–orbit coupling", "program": "dft", "known_error": "In our tests on 11 semiconductors with no atom heavier than tellurium, r²SCAN's split-off energies were typically 5% under the measured ones (in Carrier and Wei, arXiv:cond-mat/0403409), while its gaps are usually too narrow, and its spin splittings have had only one test against measurement (Sakano et al., arXiv:1205.3005)."}, "notes": ["The bands, and so the gap, were made self-consistent with spin–orbit coupling, with no atom moved.", "The remaining notes are on the crystal's structure and ground state.", "The gap in r²SCAN+rVV10 is typically 20 to 30% too narrow, by our tests.", "With spin–orbit coupling a gap in r²SCAN+rVV10 is usually too narrow, so it needn't be nearer the real one than the gap without."], "caution": "The crystal's structure or ground state is in some doubt; see the notes after the results.", "structure": {"cell": {"a": 4.368, "c": 21.47}, "sites": [["Mg", "3a", 0, 0, 0], ["Mg", "3a", 0, 0, 0.4874], ["Te", "3a", 0, 0, 0.617], ["Se", "3a", 0, 0, 0.1196]], "relaxed_in": "r²SCAN+rVV10", "starting_structure": "a calculated one from the Materials Project"}, "values": {"r²SCAN_gap_without_the_coupling_eV": 2.41, "r²SCAN_gap_with_the_coupling_eV": 2.15, "valence_top_at": "Γ", "conduction_bottom_at": "Γ", "valence_spin_splitting_meV": 0, "valence_spin_splitting_coefficient_α_eV_Å": "under 0.05", "conduction_spin_splitting_meV": 0, "conduction_spin_splitting_coefficient_α_eV_Å": "under 0.05"}, "ground_state": {"method": "r²SCAN+rVV10", "program": "dft", "energy_above_hull_meV_per_atom": 38, "magnetic_order": "none"}, "notes_on_the_results": {"notes": ["Without the coupling, neither edge is a threefold level that lies clear of the other bands, so no split-off energy is given.", "Spins at the valence edge: the band's two branches lie within 1 meV of each other. Near Γ they have no splitting that is linear in k, or one with a coefficient under 0.05 eV Å.", "Spins at the conduction edge: the band's two branches lie within 1 meV of each other. Near Γ they have no splitting that is linear in k, or one with a coefficient under 0.05 eV Å.", "The remaining notes are on the crystal's structure and ground state.", "Another structure of this formula, one from Alexandria in space group I-42d, lies 16 meV per atom below the crystal."]}, "run_times": {"this_property": ["r²SCAN single point, 2 runs (4 atoms): 5 s (108 k-points) and 8 s (392 k-points) on 4 vCPUs (AMD EPYC).", "r²SCAN single point with band energies, 2 runs (4 atoms, 108 k-points): 5 s (bands at 3 k-points) and 8 s (bands at 68 k-points) on 4 vCPUs (AMD EPYC).", "r²SCAN+SOC single point with band energies (4 atoms, 108 k-points, with a search for the band edges over many further k-points): 8 s on 16 vCPUs (AMD EPYC).", "Together these used 3.9 vCPU-minutes."]}}